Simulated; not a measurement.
{"formula": "Ca6AgAl2", "space_group": "Immm", "property": "plasma frequency and Fermi velocity", "method": {"name": "r²SCAN", "program": "The DFT code and BoltzTraP2 26.3.1", "known_error": "In our tests on 28 metals, its plasma frequencies missed the measured ones by 13% in the median and were mostly too high, most of all in the magnets Fe and FeSn, at 1.7 and 2.6 times the measured."}, "notes": ["BoltzTraP2 interpolated the bands from 1166 irreducible k-points. The sums over the Fermi surface are at 300 K, without spin–orbit coupling. The plasma frequency is Drude's, unscreened. All electrons are taken to have one mean free path λ, which isn't calculated. Correlations that make electrons heavier are left out.", "These are the figures of the magnetic order that is given, and can change much with that order.", "The remaining notes are on the crystal's structure and ground state.", "r²SCAN can give a metal moments that are too large, or that the real one lacks, and can choose the wrong order."], "values": {"plasma_frequency_eV": 2.21, "rms_fermi_velocity_1e5_m_per_s": 2.65, "resistivity_times_mean_free_path_1e-16_ohm_m2": 30.4, "lowest_plasma_frequency_eV": 1.7, "highest_plasma_frequency_eV": 2.61, "resistivity_times_mean_free_path_along_best_axis_1e-16_ohm_m2": 24.0, "resistivity_times_mean_free_path_along_worst_axis_1e-16_ohm_m2": 42.7, "spin_polarisation_of_current_percent": -18}, "structure": {"cell": {"a": 10.121, "b": 10.239, "c": 11.231}, "sites": [["Ca", "8l", 0, 0.2985, 0.3294], ["Ca", "8m", 0.1978, 0, 0.2448], ["Ca", "8n", 0.1792, 0.2683, 0], ["Ag", "2a", 0, 0, 0], ["Ag", "2c", 0.5, 0.5, 0], ["Al", "4e", 0.3604, 0, 0], ["Al", "4j", 0.5, 0, 0.3841]], "relaxed_in": "r²SCAN", "starting_structure": "a calculated one from the Alexandria database"}, "ground_state": {"method": "r²SCAN", "program": "dft", "energy_above_hull_meV_per_atom": 84, "magnetic_order": "ferromagnetic", "kind_of_order_is_decided_in_this_method": false}, "notes_on_the_results": {"notes": ["The plasma frequency is 2.61 eV along c, 2.21 along b and 1.70 along a, with a root mean square of 2.21.", "The resistivity times λ is 24.0 × 10⁻¹⁶ Ω m² along c, 29.9 along b and 42.7 along a, with a harmonic mean of 30.4.", "The mean plasma frequency is 1.41 eV for the majority spin and 1.69 eV for the minority spin, which add in squares. In these sums the two spins have 0.45 and 0.41 states per eV and atom, with root-mean-square velocities of 2.34 and 2.96 × 10⁵ m/s. With one relaxation time, the current's spin polarisation is 18%, in favour of the minority spin."]}, "run_times": {"this_property": ["r²SCAN single point with band energies, 10 runs (18 atoms, 192 k-points, spin-polarised): from 96 s (bands at 74 k-points) to 10 min (bands at 320 k-points) on 16 vCPUs, summing to 31 min.", "BoltzTraP2, band interpolation and Boltzmann transport, 5 runs (18 atoms, 20 bands): from 4 s (27 irreducible k-points) to 12 s (1,166 irreducible k-points) on 4 vCPUs (AMD EPYC), summing to 32 s.", "Together these used 8.4 vCPU-hours."]}}